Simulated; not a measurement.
{"formula": "GaPTeSe3", "space_group": "P1", "property": "relaxed structure and formation energy", "method": {"name": "r²SCAN+rVV10", "program": "dft"}, "notes": ["A learned potential took the relaxation's first steps, and DFT finished it. No distortion of lower symmetry was looked for, except any that an order of spins or orbitals brings, so the crystal may be unstable against one.", "The values with spin–orbit coupling rest on a further run, with no atom moved. All the others leave it out.", "The hull is built from a list of measured and predicted phases of these elements, in the same method. Most of those were relaxed by a learned potential and then loosely by DFT, which in a few left the potential's cell as it was.", "A label such as Se1 counts that element's sites, in the structure's order.", "Our list of phases has no other structure of this formula, so none was compared.", "Without spin–orbit coupling, a narrow gap in r²SCAN+rVV10 of a compound of Sb, Te, Hg or Tl can be too wide as well as too narrow."], "values": {"formation_energy_eV_per_atom": -0.268, "energy_above_hull_meV_per_atom": 59, "cohesive_energy_eV_per_atom": 3.13, "band_gap_eV": 1.08, "gap_is_direct": false, "least_direct_gap_eV": 1.54, "density_g_per_cm3": 4.67, "volume_Å3_per_atom": 27.59, "magnetic_order": "none", "formation_energy_with_spin_orbit_eV_per_atom": -0.267, "band_gap_with_spin_orbit_eV": 1.08, "least_direct_gap_with_spin_orbit_eV": 1.54, "dimensions_of_bonding": 3, "is_polar": true, "nearest_neighbours_Å": {"P–Se": 2.22, "Ga–Se": 2.42, "P–Te": 2.46}, "neighbours": {"Ga": "3 Se (1 at 2.42 and 2 at 2.44 Å) and 1 Te at 2.61 Å [GaSe₃Te tetrahedron, angles 102 to 123°]", "P": "3 Se (2 at 2.22 and 1 at 2.23 Å) and 1 Te at 2.46 Å", "Te": "1 P at 2.46 Å and 1 Ga at 2.61 Å (P–Te–Ga 104°)", "Se1": "1 P at 2.23 Å and 1 Ga at 2.44 Å (P–Se–Ga 108°)", "Se2": "1 P at 2.22 Å and 1 Ga at 2.42 Å (P–Se–Ga 106°)", "Se3": "1 P at 2.22 Å and 1 Ga at 2.44 Å (P–Se–Ga 105°)"}, "lowest_mixture_of_other_formulas": [{"formula": "GaPSe4", "space_group": "P2_1/c", "share_of_atoms": 0.333, "formation_energy_eV_per_atom": -0.347, "structure_is_by_analogy": true}, {"formula": "Ga2Se3", "space_group": "Cc", "share_of_atoms": 0.278, "formation_energy_eV_per_atom": -0.694, "structure_is_from": "the Materials Project"}, {"formula": "PSe", "space_group": "P2_1/c", "share_of_atoms": 0.222, "formation_energy_eV_per_atom": -0.082, "structure_is_from": "the Materials Project"}, {"formula": "Te", "share_of_atoms": 0.167}], "energy_above_that_mixture_meV_per_atom": 59}, "structure": {"cell": {"a": 5.804, "b": 5.954, "c": 6.246, "alpha": 116.29, "beta": 117.35, "gamma": 90.65}, "sites": [["Ga", "1a", 0, 0, 0], ["P", "1a", 0.262, 0.7711, 0.5082], ["Te", "1a", 0.8555, 0.41, 0.2354], ["Se", "1a", 0.1556, 0.1139, 0.75], ["Se", "1a", 0.3775, 0.8747, 0.2634], ["Se", "1a", 0.5966, 0.6492, 0.7539]], "relaxed_in": "r²SCAN+rVV10", "before_relaxation": {"source": "a calculated one from the Open Quantum Materials Database", "space_group": "P1", "cell": {"a": 5.92, "b": 6.082, "c": 6.338, "alpha": 116.57, "beta": 117.69, "gamma": 90.49}, "sites": [["Ga", "1a", 0, 0, 0], ["P", "1a", 0.2612, 0.7661, 0.5055], ["Te", "1a", 0.8532, 0.4089, 0.2297], ["Se", "1a", 0.1623, 0.1101, 0.7525], ["Se", "1a", 0.3721, 0.8678, 0.2595], ["Se", "1a", 0.5976, 0.647, 0.7499]]}}, "notes_on_the_results": {"notes": ["Through its 3 Se, Ga shares corners with 3 P. Through its 3 Se, P shares corners with 3 Ga. That count leaves out Te.", "The formation energy is relative to α-Ga, black P (measured enthalpies usually start from red P or else from white P, which lies higher), trigonal Te and trigonal Se.", "No moments survive from a start with parallel spins.", "The band gap is indirect, from the zone-boundary point k = (0.5, −0.5, 0) to the zone-boundary point k = (0, 0, 0.5). The least direct gap lies at the zone-boundary point k = (0, 0, 0.5). Here k is in the reciprocal axes of the conventional cell."], "on_the_method": {"known_error": "On compounds with a large volume per atom in our tests, it missed measured formation enthalpies by 0.06 eV per atom and volumes by 1.7% on average. Its competing phases and elements may have used any of our builds. Put on one zero, their energies agreed within 0.13 meV per atom in nine of ten, but about one magnetic run in fifty ended in another state."}}, "run_times": {"relaxation_and_ground_state": ["The learned potential PET-MAD, first guess at the structure, which DFT may not use (6 atoms): 21 s on 4 vCPUs (AMD EPYC).", "r²SCAN+rVV10 single point, 2 runs (6 atoms): 10 s (48 k-points) and 17 s (4×4×4 k-mesh, spin-polarised) on 4 vCPUs (AMD EPYC).", "r²SCAN+rVV10 single point (6 atoms, 252 k-points): 10 s on 16 vCPUs (AMD EPYC).", "r²SCAN+rVV10 relaxation (6 atoms, 4×4×4 k-mesh, 7 steps): 13 s on 16 vCPUs (AMD EPYC).", "r²SCAN+rVV10 single point with band energies (6 atoms, 4×4×4 k-mesh, bands at 229 k-points): 13 s on 16 vCPUs (AMD EPYC).", "r²SCAN+rVV10 single point with band energies, 2 runs (6 atoms, 4×4×4 k-mesh): 11 s (bands at 15 k-points) and 15 s (bands at 59 k-points) on 4 vCPUs (AMD EPYC).", "r²SCAN+rVV10+SOC single point with band energies (6 atoms, 48 k-points, bands at 13 k-points): 9 s on 16 vCPUs (AMD EPYC).", "Together these used 17 vCPU-minutes."]}}